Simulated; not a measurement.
{"formula": "LaCeSe3", "space_group": "Pnma", "property": "magnetic ground state among collinear orders", "method": {"name": "r²SCAN+rVV10", "program": "dft", "known_error": "On compounds of Ce, Yb and the actinides in our tests, it told rightly whether a magnet has a net moment or is an antiferromagnet in 29 of 41, and gave moments to 30 of 43 that have no magnetic order. Its competing phases and elements may have used any of our builds. Put on one zero, their energies agreed within 0.13 meV per atom in nine of ten, but about one magnetic run in fifty ended in another state."}, "notes": ["The moments are spins alone, and a site's is that within a sphere whose radius is about 0.4 of its atom's shortest bond.", "r²SCAN leaves the 4f electron of trivalent Ce at the Fermi level, which can make an insulator a metal. A partly filled 4f shell has several states in r²SCAN, and a calculation can end in one that is up to 0.1 eV per atom above the lowest.", "Beside the open 4f shell of trivalent Ce, Eu or Yb, the gap in r²SCAN+rVV10 usually opens at the 4f levels, and was 4 to 8 times too narrow in our tests on five oxides.", "The moment on Ce is the spin alone, without the orbital moment, which opposes the spin and is usually larger."], "caution": "Some of these results are doubtful; see the notes after them.", "values": {"magnetic_order": "antiferromagnetic", "kind_of_order_is_decided_in_this_method": false, "net_moment_μB_per_formula_unit": 0.0, "site_moments_μB": {"Ce": [0.99, -0.99]}, "list_of_orders": [{"order": "the ground state's order (spins opposed in all of the Ce–Ce pairs at 4.27 Å, half at 4.47 Å, half at 4.92 Å and none at 7.84 Å)", "energy_meV_per_magnetic_atom": -2.1}, {"order": "spins opposed in all of the Ce–Ce pairs at 4.27 Å, half at 4.47 Å, half at 4.92 Å and all at 7.84 Å", "energy_meV_per_magnetic_atom": -2.0}, {"order": "spins opposed in all of the Ce–Ce pairs at 4.27 Å, half at 4.47 Å, half at 4.92 Å and half at 7.84 Å", "energy_meV_per_magnetic_atom": -1.2}, {"order": "spins opposed in none of the Ce–Ce pairs at 4.27 Å, all at 4.47 Å, none at 4.92 Å and half at 7.84 Å", "energy_meV_per_magnetic_atom": -0.6}, {"order": "parallel spins", "energy_meV_per_magnetic_atom": 0}]}, "structure": {"cell": {"a": 7.885, "b": 4.268, "c": 16.363}, "sites": [["La", "4c", 0.1376, 0.25, 0.204], ["Ce", "4c", 0.267, 0.25, 0.9572], ["Se", "4c", 0.0078, 0.25, 0.3919], ["Se", "4c", 0.1507, 0.25, 0.7811], ["Se", "4c", 0.3736, 0.25, 0.566]], "relaxed_in": "r²SCAN+rVV10", "starting_structure": "a calculated one from the Alexandria database"}, "ground_state": {"method": "r²SCAN+rVV10", "program": "dft", "energy_above_hull_meV_per_atom": 0}, "notes_on_the_results": {"notes": ["By their coarse meshes of k-points, the list's energies can be several meV off.", "The magnetic order is undecided, since the lowest states are too close to rank with confidence. One of them has a net moment of 1.0 μB per formula unit, and the values are for another. Spins are opposed in all of the Ce–Ce pairs at 4.27 Å and in half at 4.47 Å. The spins form (010) layers 2.1 Å apart, two up and two down.", "This is the lowest state found from 11 collinear starts. The list's distances and energies, per Ce, are from rougher runs with fewer k-points, on the structure relaxed from parallel spins. With the full k-points, and relaxed only where that promised a gain, this state lies 1.3 meV per Ce below parallel spins. Relaxing this order promised next to no gain, so its structure is the one to which the parallel start relaxed. The list leaves out further states, from −0.5 up."]}}